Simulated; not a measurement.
{"formula": "Ca4Bi6O13", "space_group": "Amm2", "property": "Raman spectrum", "method": {"name": "harmonic modes at Γ, from force constants, Born charges and Raman tensors by perturbation theory in r²SCAN, with Placzek's formula for a powder's areas at 532 nm and 300 K, off resonance", "program": "The DFT code, with our own scripts for the modes, their symmetries and their areas", "known_error": "In our tests on 40 insulators, half of 110 measured Raman lines were met within 1.4%, and nine in ten within 7%; the line of largest area was the one that is measured strongest in 8 of 10 crystals (whose spectra we took from memory), and no efficiency was set against a measured one."}, "notes": ["Strongest means of largest area. Widths aren't calculated, and a narrow line may stand taller.", "Only a few kinds of bond are examined in naming a mode's motion, so it may also stretch others.", "The vibrations are calculated without spin–orbit coupling, which can shift them with such heavy atoms.", "Stability away from Γ wasn't calculated.", "The remaining notes are on the crystal's structure and ground state.", "With spin–orbit coupling a gap in r²SCAN is usually too narrow, so it needn't be nearer the real one than the gap without."], "caution": "Some of these results are doubtful; see the notes after them.", "structure": {"cell": {"a": 7.229, "b": 17.476, "c": 5.935}, "sites": [["Ca", "8f", 0.2469, 0.2147, 0], ["Bi", "4c", 0.2722, 0, 0.0705], ["Bi", "4d", 0, 0.1118, 0.5495], ["Bi", "4e", 0.5, 0.1137, 0.5578], ["O", "2a", 0, 0, 0.1677], ["O", "4d", 0, 0.217, 0.7157], ["O", "4e", 0.5, 0.2203, 0.7059], ["O", "8f", 0.2432, 0.1536, 0.3559], ["O", "8f", 0.267, 0.0895, 0.84]], "relaxed_in": "r²SCAN", "starting_structure": "a calculated one from the Alexandria database"}, "values": {"lines_allowed_by_symmetry": 66, "strongest_line_cm-1": 583, "strongest_line_percent_of_area": 14, "strongest_line_efficiency_1e-9_per_cm_per_sr": 440, "total_efficiency_1e-9_per_cm_per_sr": 3100, "lines": [{"frequency_cm-1": 44, "symmetry": "A2", "area_percent_of_strongest": null, "kinetic_energy_and_motion": "Bi 97%"}, {"frequency_cm-1": 47, "symmetry": "B1", "area_percent_of_strongest": null, "kinetic_energy_and_motion": "Bi 95%"}, {"frequency_cm-1": 54, "symmetry": "B2", "area_percent_of_strongest": 11, "kinetic_energy_and_motion": "Bi 62%, O 38%"}, {"frequency_cm-1": 58, "symmetry": "B1", "area_percent_of_strongest": 8, "kinetic_energy_and_motion": "Bi 79%, O 18%"}, {"frequency_cm-1": 61, "symmetry": "A2", "area_percent_of_strongest": 2, "kinetic_energy_and_motion": "Bi 88%"}, {"frequency_cm-1": 66, "symmetry": "A1", "area_percent_of_strongest": 4, "kinetic_energy_and_motion": "Bi 88%"}, {"frequency_cm-1": 75, "symmetry": "B2", "area_percent_of_strongest": 16, "kinetic_energy_and_motion": "Bi 87%"}, {"frequency_cm-1": 85, "symmetry": "A1", "area_percent_of_strongest": 13, "kinetic_energy_and_motion": "Bi 69%, O 27%"}, {"frequency_cm-1": 94, "symmetry": "B2", "area_percent_of_strongest": 21, "kinetic_energy_and_motion": "Bi 57%, O 42%"}, {"frequency_cm-1": 97, "symmetry": "A1", "area_percent_of_strongest": 58, "kinetic_energy_and_motion": "Bi 88%"}, {"frequency_cm-1": 100, "symmetry": "B2", "area_percent_of_strongest": 5, "kinetic_energy_and_motion": "Bi 74%, O 26%"}, {"frequency_cm-1": 109, "symmetry": "A2", "area_percent_of_strongest": "<1", "kinetic_energy_and_motion": "Bi 78%"}, {"frequency_cm-1": 111, "symmetry": "A1", "area_percent_of_strongest": 28, "kinetic_energy_and_motion": "Bi 80%"}, {"frequency_cm-1": 113, "symmetry": "A1", "area_percent_of_strongest": 19, "kinetic_energy_and_motion": "Bi 60%, O 38%"}, {"frequency_cm-1": 113, "symmetry": "B2", "area_percent_of_strongest": "<1", "kinetic_energy_and_motion": "Bi 95%"}, {"frequency_cm-1": 120, "symmetry": "B1", "area_percent_of_strongest": 6, "kinetic_energy_and_motion": "Ca 56%, Bi 28%, O 16%"}, {"frequency_cm-1": 126, "symmetry": "A2", "area_percent_of_strongest": 3, "kinetic_energy_and_motion": "Ca 96%"}, {"frequency_cm-1": 140, "symmetry": "B1", "area_percent_of_strongest": 2, "kinetic_energy_and_motion": "Bi 60%, Ca 27%"}, {"frequency_cm-1": 156, "symmetry": "B1", "area_percent_of_strongest": "<1", "kinetic_energy_and_motion": "Ca 53%, Bi 38%"}, {"frequency_cm-1": 168, "symmetry": "A2", "area_percent_of_strongest": 25, "kinetic_energy_and_motion": "O 87%"}, {"frequency_cm-1": 173, "symmetry": "A1", "area_percent_of_strongest": 4, "kinetic_energy_and_motion": "Ca 56%, Bi 29%, O 16%"}, {"frequency_cm-1": 195, "symmetry": "B1", "area_percent_of_strongest": 3, "kinetic_energy_and_motion": "O 50%, Ca 45%"}, {"frequency_cm-1": 195, "symmetry": "B2", "area_percent_of_strongest": 1, "kinetic_energy_and_motion": "O 94%"}, {"frequency_cm-1": 204, "symmetry": "A1", "area_percent_of_strongest": 60, "kinetic_energy_and_motion": "Bi 49%, O 41%"}, {"frequency_cm-1": 205, "symmetry": "B2", "area_percent_of_strongest": 6, "kinetic_energy_and_motion": "Ca 96%"}, {"frequency_cm-1": 206, "symmetry": "B1", "area_percent_of_strongest": 21, "kinetic_energy_and_motion": "O 73%, Ca 26%"}, {"frequency_cm-1": 208, "symmetry": "A2", "area_percent_of_strongest": 5, "kinetic_energy_and_motion": "O 70%, Ca 18%"}, {"frequency_cm-1": 213, "symmetry": "A1", "area_percent_of_strongest": 22, "kinetic_energy_and_motion": "O 45%, Ca 43%"}, {"frequency_cm-1": 218, "symmetry": "B1", "area_percent_of_strongest": 3, "kinetic_energy_and_motion": "Ca 64%, O 34%"}, {"frequency_cm-1": 235, "symmetry": "B2", "area_percent_of_strongest": 4, "kinetic_energy_and_motion": "O 61%, Ca 26%"}, {"frequency_cm-1": 236, "symmetry": "A1", "area_percent_of_strongest": 2, "kinetic_energy_and_motion": "Ca 59%, O 39%"}, {"frequency_cm-1": 243, "symmetry": "B2", "area_percent_of_strongest": 2, "kinetic_energy_and_motion": "O 75%, Ca 18%"}, {"frequency_cm-1": 248, "symmetry": "A1", "area_percent_of_strongest": 7, "kinetic_energy_and_motion": "Ca 71%, O 19%"}, {"frequency_cm-1": 249, "symmetry": "A2", "area_percent_of_strongest": "<1", "kinetic_energy_and_motion": "Ca 66%, O 29%"}, {"frequency_cm-1": 273, "symmetry": "A2", "area_percent_of_strongest": "<1", "kinetic_energy_and_motion": "Ca 56%, O 44%"}, {"frequency_cm-1": 274, "symmetry": "A1", "area_percent_of_strongest": 36, "kinetic_energy_and_motion": "O 77%"}, {"frequency_cm-1": 274, "symmetry": "B2", "area_percent_of_strongest": 16, "kinetic_energy_and_motion": "O 56%, Ca 39%"}, {"frequency_cm-1": 282, "symmetry": "A2", "area_percent_of_strongest": 2, "kinetic_energy_and_motion": "O 70%, Ca 28%"}, {"frequency_cm-1": 294, "symmetry": "B1", "area_percent_of_strongest": 4, "kinetic_energy_and_motion": "O 92%"}, {"frequency_cm-1": 295, "symmetry": "A1", "area_percent_of_strongest": 13, "kinetic_energy_and_motion": "O 95%"}, {"frequency_cm-1": 304, "symmetry": "A1", "area_percent_of_strongest": 8, "kinetic_energy_and_motion": "O 91%"}, {"frequency_cm-1": 305, "symmetry": "B2", "area_percent_of_strongest": 3, "kinetic_energy_and_motion": "Ca 90%"}, {"frequency_cm-1": 306, "symmetry": "A2", "area_percent_of_strongest": 5, "kinetic_energy_and_motion": "O 98%"}, {"frequency_cm-1": 315, "symmetry": "A2", "area_percent_of_strongest": "<1", "kinetic_energy_and_motion": "O 89%"}, {"frequency_cm-1": 320, "symmetry": "B1", "area_percent_of_strongest": "<1", "kinetic_energy_and_motion": "O 94%"}, {"frequency_cm-1": 333, "symmetry": "B2", "area_percent_of_strongest": 1, "kinetic_energy_and_motion": "O 94%"}, {"frequency_cm-1": 333, "symmetry": "A1", "area_percent_of_strongest": 3, "kinetic_energy_and_motion": "O 94%"}, {"frequency_cm-1": 347, "symmetry": "A2", "area_percent_of_strongest": "<1", "kinetic_energy_and_motion": "O 98%; stretches Bi–O"}, {"frequency_cm-1": 347, "symmetry": "B1", "area_percent_of_strongest": 2, "kinetic_energy_and_motion": "O 99%; stretches Bi–O"}, {"frequency_cm-1": 354, "symmetry": "B2", "area_percent_of_strongest": 2, "kinetic_energy_and_motion": "O 93%"}, {"frequency_cm-1": 374, "symmetry": "B1", "area_percent_of_strongest": 1, "kinetic_energy_and_motion": "O 98%"}, {"frequency_cm-1": 396, "symmetry": "B2", "area_percent_of_strongest": "<1", "kinetic_energy_and_motion": "O 98%; stretches Bi–O"}, {"frequency_cm-1": 398, "symmetry": "A2", "area_percent_of_strongest": "<1", "kinetic_energy_and_motion": "O 99%; stretches Bi–O"}, {"frequency_cm-1": 425, "symmetry": "A1", "area_percent_of_strongest": 1, "kinetic_energy_and_motion": "O 96%; stretches Bi–O"}, {"frequency_cm-1": 441, "symmetry": "B2", "area_percent_of_strongest": 2, "kinetic_energy_and_motion": "O 98%; stretches Bi–O"}, {"frequency_cm-1": 442, "symmetry": "B1", "area_percent_of_strongest": "<1", "kinetic_energy_and_motion": "O 96%; stretches Bi–O"}, {"frequency_cm-1": 462, "symmetry": "A1", "area_percent_of_strongest": 2, "kinetic_energy_and_motion": "O 93%; stretches Bi–O"}, {"frequency_cm-1": 508, "symmetry": "A2", "area_percent_of_strongest": "<1", "kinetic_energy_and_motion": "O 94%; stretches Bi–O"}, {"frequency_cm-1": 529, "symmetry": "B2", "area_percent_of_strongest": 1, "kinetic_energy_and_motion": "O 95%; stretches Bi–O"}, {"frequency_cm-1": 540, "symmetry": "B1", "area_percent_of_strongest": "<1", "kinetic_energy_and_motion": "O 95%; stretches Bi–O"}, {"frequency_cm-1": 549, "symmetry": "A1", "area_percent_of_strongest": 1, "kinetic_energy_and_motion": "O 94%; stretches Bi–O"}, {"frequency_cm-1": 557, "symmetry": "B2", "area_percent_of_strongest": "<1", "kinetic_energy_and_motion": "O 96%; stretches Bi–O"}, {"frequency_cm-1": 583, "symmetry": "A1", "area_percent_of_strongest": 100, "kinetic_energy_and_motion": "O 95%; stretches Bi–O"}, {"frequency_cm-1": 588, "symmetry": "A1", "area_percent_of_strongest": 87, "kinetic_energy_and_motion": "O 95%; stretches Bi–O"}, {"frequency_cm-1": 588, "symmetry": "B2", "area_percent_of_strongest": 33, "kinetic_energy_and_motion": "O 94%; stretches Bi–O"}, {"frequency_cm-1": 670, "symmetry": "B1", "area_percent_of_strongest": "<1", "kinetic_energy_and_motion": "O 96%; stretches Bi–O"}], "optical_modes_by_where_symmetry_allows_them": {"Raman": "14A2", "Raman and infrared": "19A1 + 15B1 + 18B2"}, "mean_electronic_permittivity": 4.98}, "ground_state": {"method": "r²SCAN", "program": "dft", "energy_above_hull_meV_per_atom": 4, "magnetic_order": "none"}, "notes_on_the_results": {"notes": ["Its lines under 50 cm⁻¹ aren't counted among the strongest, in the shares or in the efficiencies. They lie close to the laser's own line, and their areas go nearly as the inverse square of an unsure frequency. As calculated, and in percent of the strongest line above 50 cm⁻¹, those areas are 39 at 44 and 3 at 47 cm⁻¹.", "The line at 588 cm⁻¹ is 87% as strong as the strongest, so a small error could make them change places.", "In the vibration at 583 cm⁻¹, with the largest move of an atom taken as 0.1 Å, the first-order changes of length include −0.06 to +0.10 Å for Bi–O (2.05 to 2.41 Å long, and changing most at 2.08) and −0.05 to 0.00 Å for Ca–O (2.37 to 2.53 Å long, and changing most at 2.39).", "For the three strongest lines above 50 cm⁻¹, the sites with at least 15% of the kinetic energy are: O5 (84%) in the A1 line at 583 cm⁻¹; O3 (47%), O2 (23%) and O4 (16%) in the A1 line at 588 cm⁻¹; Bi1 (48%) and O3 (15%) in the A1 line at 204 cm⁻¹. An element's sites are numbered in the structure's order.", "With a least direct gap of only 2.27 eV in r²SCAN, the Raman strengths are rough, and in our test a gap of 1.2 eV gave ZnO the wrong strongest line. They grow fast as a gap narrows, so any error in the gap shows in them, and a laser of 2.33 eV that is near the real gap, or above it, gives other strengths, by resonance.", "Polar modes are given at their transverse frequencies, with only the Raman area that is scattered within about 15 cm⁻¹ of those. Their longitudinal and oblique waves scatter at other frequencies, up to 715 cm⁻¹, and are left out of the lines, the total and the shares.", "The remaining notes are on the crystal's structure and ground state.", "Without spin–orbit coupling, a wide gap in r²SCAN of an oxide of Bi is typically within about 10% of the measured edge of absorption."]}, "run_times": {"this_property": ["r²SCAN DFPT Γ-point phonons, permittivity and Born charges with their ground state (23 atoms, 48 k-points, 162-point k-mesh for the density and further k-points of its own for the field's response): 2.6 min on 16 vCPUs (AMD EPYC).", "r²SCAN DFPT Raman tensors and χ⁽²⁾ with their ground state (23 atoms, 4×4×4 k-mesh, 448-point k-mesh for the density and further k-points of its own for the field's response): 8.7 min on 16 vCPUs (AMD EPYC).", "Together these used 3.0 vCPU-hours."]}}